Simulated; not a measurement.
{"formula": "Sr2Bi2O5", "space_group": "Pnma", "property": "the band gap in LAK, TASK, mTASK or HLE17, semilocal stand-ins for a hybrid", "method": {"name": "a meta-GGA made for gaps, starting from the crystal as relaxed in r²SCAN", "program": "VASP 6.6.1", "settings": {"functional": "HLE17"}, "run_in": "HLE17", "in_general": "Each meta-GGA is self-consistent on the ground state's structure and magnetic order, without spin–orbit coupling. Against measured gaps, our mean signed errors for s–p semiconductors and for insulators over 4.5 eV were: TASK +0.1 and −0.5 eV, mTASK +0.4 and +0.5, LAK −0.2 and −2.4, HLE17 −0.3 and −1.7, and r²SCAN −0.6 and −2.5. All were low for oxides with empty d shells, and TASK averaged −0.7 in oxides and fluorides. VASP gives the levels, and our own scripts find the band edges. Any check in GPAW calls Libxc through a wrapper of our own for LAK and HLE17, and makes some of its PAW files afresh.", "caveats": ["HLE17's authors scaled its exchange and correlation empirically, partly to match semiconductors' measured band gaps, and this crystal may have been among those used.", "It has also been described in Cmcm. This is the ordered structure in its subgroup Pnma."]}, "structure": {"cell": {"a": 14.389, "b": 6.184, "c": 7.671}, "sites": [["Sr", "4c", 0.0533, 0.25, 0.1233], ["Sr", "4c", 0.0661, 0.25, 0.6267], ["Bi", "4c", 0.3089, 0.25, 0.3691], ["Bi", "4c", 0.3162, 0.25, 0.8837], ["O", "4c", 0.2582, 0.25, 0.6283], ["O", "8d", 0.0863, 0.5102, 0.3674], ["O", "8d", 0.0928, 0.511, 0.8821]], "relaxed_in": "r²SCAN", "starting_structure": "a calculated one from the Materials Project"}, "values": {"band_gap_in_HLE17_in_eV": 2.92, "excess_of_the_least_direct_gap_over_the_band_gap_in_HLE17_in_eV": 0.03}, "notes_on_the_results": {"notes": ["Band gap in HLE17, by VASP, on the structure that r²SCAN gave: 2.92 eV, indirect, from Γ to a point near k = (0, 0.27, 0). At their nearest, the two edges' k-points lie 0.27 Å⁻¹ apart. The least direct gap is 2.95 eV, at a point near k = (0, 0.2, 0). Here k is in the reciprocal axes of the conventional cell.", "Band gap in r²SCAN itself, by our DFT code in the ground state: 2.67 eV, indirect, from Γ to a point near k = (0, 0.27, 0)."]}, "run_times": {"this_calculation": ["VASP, HLE17 ground state and band-edge search (36 atoms, 18 k-points): 33 min on 16 vCPUs (Intel Xeon)."]}}